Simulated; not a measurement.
{"formula": "Rb2CdUTe4", "space_group": "P2/m", "property": "Bader charges", "method": {"name": "r²SCAN+rVV10, with Bader's analysis of the density", "program": "our DFT code", "known_error": "In our tests on over 100 crystals, our DFT code's and VASP's mean charges of an element differed by 0.01 e in the median, and by about 0.3 e at most, in perchlorates, where our DFT code's match a calculation with all the electrons."}, "notes": ["Sites are numbered by element in the order of the structure's list, and are given only where an element's atoms differ by 0.05 e or more.", "A Bader charge is not an oxidation state: in a salt it's usually smaller, and in an alloy it also counts how the atoms share the space.", "Our own script averages the atoms' charges, and gives any maximum of the density on a bond between two like atoms of a non-metal or metalloid to those atoms.", "Electrons between the atoms, as in an electride, count as an atom's unless the density has a maximum there.", "The values leave out spin–orbit coupling.", "The remaining notes are on the crystal's structure and ground state.", "A partly filled 5f shell has several states in r²SCAN, and a calculation can end in one that is up to 0.1 eV per atom above the lowest, with another gap and another ranking of the magnetic orders. In our tests, r²SCAN's volumes for metals with moments on uranium ran from 4% too small to 7% too large.", "DFT can miss strong correlation in the 5f bands of uranium, so the real states at the Fermi level may be quite different.", "r²SCAN+rVV10 can give a metal moments that are too large, or that the real one lacks, and can choose the wrong order."], "caution": "The crystal's structure or ground state is in some doubt; see the notes after the results.", "values": {"mean_charges_e": {"Rb": 0.77, "Cd": 0.73, "U": 1.79, "Te": -1.02}, "charges_of_unlike_sites_e": {"Te1": -0.96, "Te2": -1.08}, "mean_basin_volumes_Å3": {"Rb": 29.9, "Cd": 20.9, "U": 23.1, "Te": 47.5}}, "structure": {"cell": {"a": 7.786, "b": 4.482, "c": 8.865, "beta": 108.27}, "sites": [["Rb", "1a", 0, 0, 0], ["Rb", "1e", 0.5, 0.5, 0], ["Cd", "1f", 0, 0.5, 0.5], ["U", "1g", 0.5, 0, 0.5], ["Te", "2m", 0.2283, 0, 0.6901], ["Te", "2n", 0.2752, 0.5, 0.2926]], "relaxed_in": "r²SCAN+rVV10", "starting_structure": "a calculated one from the Alexandria database"}, "ground_state": {"method": "r²SCAN+rVV10", "program": "our DFT code", "energy_above_hull_meV_per_atom": 48, "magnetic_order": "ferromagnetic", "kind_of_order_is_decided_in_this_method": false}, "notes_on_the_results": {"notes": ["The remaining notes are on the crystal's structure and ground state.", "The ground state's moments on uranium are the spins alone, without the orbital moments that spin–orbit coupling brings. The real moments on uranium, and their order, may be quite different, and in many such metals they vanish.", "The magnetic order is undecided, since the lowest states are too close to rank with confidence."]}, "run_times": {"this_property": ["Our DFT code, r²SCAN+rVV10 single point with Bader charges (8 atoms, 320 k-points, spin-polarised): 5.3 min on 16 vCPUs (Intel Xeon)."]}}